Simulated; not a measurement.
{"formula": "Zn3TeS2", "space_group": "Cc", "property": "point defect", "of": {"defect": "Zn vacancy", "site": ["Zn", "4a", 0.0364, 0.2355, 0.5024]}, "method": {"name": "HSE06 supercell at one k-point, with the atoms held where r²SCAN left them after a search in PBEsol, and corrected for its size", "program": "VASP 6.6.1, with our DFT code for the band gap and the permittivities, and pydefect 0.10.1 for the correction", "known_error": "This sort of defect wasn't checked systematically, but donors' levels deeper than 0.1 eV were 0.3 eV from measured ones on average, and anion vacancies' 0.5 eV; it binds localised holes less deeply than our study in r²SCAN, by up to 2 eV in the widest gaps."}, "notes": ["At a charge of 0 or above, the vacancy's holes can bond the anions around it in many ways. So further starting structures brought those anions together, or moved one towards the empty site. The most promising new structures, if any, were also relaxed in r²SCAN, and count where it finds them clearly lower. A still lower one isn't ruled out.", "The remaining notes are on the crystal's structure and ground state.", "The gap in r²SCAN is typically 20 to 30% too narrow, by our tests."], "caution": "Some of these results are doubtful; see the notes after them.", "values": {"host_band_gap_eV": 2.58, "stable_charges": [2, 0, -1, -2], "transition_levels": [{"charges": "+2/0", "above_valence_band_eV": 0.34, "below_conduction_band_eV": 2.24}, {"charges": "0/-1", "above_valence_band_eV": 0.5, "below_conduction_band_eV": 2.08}, {"charges": "-1/-2", "above_valence_band_eV": 0.86, "below_conduction_band_eV": 1.72}]}, "structure": {"cell": {"a": 6.892, "b": 11.947, "c": 6.883, "beta": 109.35}, "sites": [["Zn", "4a", 0, 0.0813, 0], ["Zn", "4a", 0.0364, 0.2355, 0.5024], ["Zn", "4a", 0.0448, 0.3992, 0.0326], ["Te", "4a", 0.4021, 0.0859, 0.1348], ["S", "4a", 0.4005, 0.2568, 0.6369], ["S", "4a", 0.4021, 0.4171, 0.1359]], "relaxed_in": "r²SCAN", "starting_structure": "a calculated one from the Alexandria database"}, "ground_state": {"method": "r²SCAN", "program": "our DFT code", "energy_above_hull_meV_per_atom": 42, "magnetic_order": "none"}, "notes_on_the_results": {"notes": ["Charges from +2 to −2 were calculated, in a supercell of 48 atoms whose images lie 10.5 Å apart. There, at one mean-value k-point, away from Γ, VASP relaxed 34 defect structures with PBEsol, and then, with r²SCAN, the best at each charge that the defect held. A relaxation stops, often at its first step in the second functional, once it is predicted to gain under 4 meV more in the first or 8 meV in the second, and that gain is counted. One that runs out of steps may have up to 50 meV left. The size correction (after Kumagai and Oba) uses a static permittivity of 9.6 to 9.7 by axis. Of three sites it is on the one that is lowest at a charge of −2, by 0.09 and 0.12 eV in PBEsol. Its other charges were started only there, and on another site its levels may differ.", "VASP then ran HSE06 on five of the defect's structures and on the perfect cell, with the atoms held. Those are the states that were stable in r²SCAN or might become so, and the hybrid hasn't tested any other charge. The valence-band top is the perfect cell's highest level, moved by r²SCAN's step from its k-point to the true top, and the gap of 2.6 eV is HSE06's by our DFT code. These values leave out spin–orbit coupling, which narrows the ground state's gap by 0.10 eV.", "As the Fermi level rises through the gap, the defect's charge goes from +2 to 0, then −1, then −2. (+2/0) lies 0.34 eV above the valence-band top and 2.24 eV below the conduction-band bottom. It takes more than one electron at once (negative U), and there the charge +1 lies 0.62 eV higher. (0/−1) lies 0.50 eV above the valence-band top and 2.08 eV below the conduction-band bottom. (−1/−2) lies 0.86 eV above the valence-band top and 1.72 eV below the conduction-band bottom.", "Counting from the valence-band top, the study from r²SCAN's energies, in the same gap, has (+2/−1) unsettled at 0.25 eV; (−1/−2) at 1.06 eV. That study's energy at a charge of −1 isn't plain r²SCAN's, whose self-interaction tends to spread a carrier. The trapped hole's energy is taken from its orbital, as calculated in the same structure without that carrier.", "At a charge of −2, its 3 nearest S (at first 2.37 Å away) move about 0.05 Å outwards, and its nearest Te (at first 2.61 Å away) moves about 0.25 Å inwards. At a charge of −1, with one unpaired electron and 59% of the atoms' spin on one Te, its 3 nearest S (at first 2.37 Å away) move by under 0.05 Å on average, and its nearest Te (at first 2.61 Å away) moves by under 0.05 Å on average. At a charge of 0, its 3 nearest S (at first 2.37 Å away) move by up to 0.1 Å outwards and 0.2 Å inwards, and its nearest Te (at first 2.61 Å away) moves about 0.75 Å inwards, and one S and one Te have formed a bond of 2.49 Å. At a charge of +2, one Te atom nearby moves 2.9 Å, into the empty site, and then has 3 S at 2.58 to 2.65 Å.", "With self-interaction taken out, the study in r²SCAN traps a hole 1.06 eV from the valence-band top, at a charge of −1. Methods can differ by half an eV or more on such a carrier, even on one structure.", "At a charge of +2 it has in effect become Te on Zn's site beside a vacancy of Te. No barrier to that change was calculated, so a plain vacancy may persist, with other levels. Only the nearest neighbours are listed, so longer bonds may be left out.", "HSE06 often makes so wide a gap too narrow, by a few tenths of an eV or, in the widest, by over 2 eV, so levels may lie further from one edge or both than is given, and one just inside the true gap may be missed."]}, "run_times": {"this_property": ["Our DFT code, r²SCAN single point (12 atoms, 36 k-points): 11 s on 4 vCPUs (Intel Xeon 6975P-C).", "Our DFT code, HSE06 single point (12 atoms, 36 k-points): 83 s on 16 vCPUs (Intel Xeon).", "Our DFT code, r²SCAN single point with band energies (12 atoms, 80 k-points, bands at 4 k-points): 13 s on 4 vCPUs (Intel Xeon 6975P-C).", "Our DFT code, r²SCAN DFPT Γ-point phonons, permittivity and Born charges with their ground state (12 atoms, 4×4×4 k-mesh, further k-points of its own for the field's response): 1.8 min on 16 vCPUs (AMD EPYC).", "pydefect, finite-size charge corrections, 35 runs: 1 to 3 s each on 4 vCPUs (AMD EPYC), summing to 69 s.", "Its runs, timed or not, include those on the perfect crystal, and the semilocal search for the defect's structures."]}}